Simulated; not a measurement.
{"material": "amorphous Ga₁₃Se₈₇", "nominal_atomic_percent": {"Ga": 13.0, "Se": 87.0}, "how_its_cells_were_made": "A learned potential (a NEP) cooled 6 melts of about 100 atoms (starting temperature 1200 K) at 0.7 K/ps, under 0.3 GPa, and another, PET-MAD, annealed them. VASP, in r²SCAN+rVV10 without spin, then relaxed each glass's atoms and volume at 0 K. The melts were cooled under a load, which was chosen to bring six trial glasses near their measured densities. So fast a quench leaves more disorder than a real glass has, and the composition may really crystallise or unmix.", "cell": "Number 3 of 6. One cell's values scatter about the glass's.", "atoms_in_the_cell": {"Ga": 14, "Se": 90}, "structure": {"method": "A learned potential's quench, last relaxed in r²SCAN+rVV10 by our DFT code.", "cubic_cell_side_angstrom": 14.483, "positions_angstrom": {"Ga": [[6.28, 13.73, 2.47], [8.84, 4.52, 5.17], [10.61, 4.81, 2.06], [12.29, 1.58, 1.21], [8.46, 1.99, 10.33], [1.02, 0.97, 0.23], [10.63, 3.4, 12.94], [8.29, 1.58, 7.18], [11.89, 5.61, 11.14], [5.56, 1.07, 9.97], [13.62, 4.91, 14.23], [7.61, 4.76, 8.12], [10.42, 7.19, 8.08], [13.98, 7.1, 8.04]], "Se": [[12.76, 12.65, 5.63], [8.51, 9.89, 8.74], [5.5, 7.71, 8.46], [1.03, 10.19, 11.61], [3.36, 12.28, 8.32], [1.67, 1.56, 5.4], [12.17, 4.34, 3.92], [5.02, 9.3, 10.0], [4.01, 1.47, 8.18], [11.35, 14.34, 8.7], [7.09, 6.13, 0.03], [11.87, 8.82, 13.25], [14.16, 1.72, 6.65], [3.51, 9.39, 14.13], [2.68, 0.42, 1.93], [1.64, 8.73, 2.92], [9.23, 8.45, 1.86], [0.29, 12.56, 6.85], [6.87, 3.34, 6.2], [13.34, 7.53, 11.77], [4.46, 9.75, 5.62], [0.32, 1.7, 8.91], [8.62, 13.59, 2.12], [11.34, 8.94, 6.67], [1.57, 1.1, 12.41], [10.13, 1.18, 11.9], [12.15, 5.55, 8.68], [2.69, 3.17, 12.57], [9.48, 8.14, 10.05], [6.06, 5.63, 9.67], [7.87, 9.51, 5.18], [11.39, 11.4, 2.15], [12.04, 12.16, 9.24], [12.71, 9.66, 2.85], [10.85, 3.26, 5.53], [8.24, 12.98, 14.37], [0.89, 10.37, 6.2], [9.66, 5.31, 11.92], [10.2, 2.75, 0.79], [7.62, 0.1, 8.99], [12.94, 3.67, 12.24], [1.6, 7.13, 9.19], [2.59, 6.11, 0.64], [5.49, 4.43, 14.14], [4.07, 4.35, 1.52], [4.51, 14.01, 7.03], [4.8, 5.89, 5.5], [0.81, 3.96, 9.5], [7.38, 0.54, 13.53], [0.63, 6.5, 13.2], [12.11, 1.26, 10.38], [7.02, 10.81, 10.18], [14.35, 2.97, 1.16], [9.52, 3.28, 8.62], [9.94, 10.26, 0.57], [8.56, 6.47, 6.68], [5.47, 0.84, 0.49], [6.26, 2.38, 2.2], [0.21, 9.85, 1.48], [14.32, 6.66, 5.71], [12.17, 14.29, 14.13], [3.03, 11.02, 12.45], [5.84, 9.52, 14.13], [2.75, 5.04, 6.26], [3.0, 3.77, 10.33], [13.14, 9.36, 8.15], [12.3, 11.04, 12.65], [9.4, 0.33, 5.45], [6.47, 2.94, 11.2], [2.85, 13.44, 10.27], [10.66, 11.62, 11.07], [14.22, 13.42, 0.38], [6.65, 7.72, 12.86], [1.25, 6.42, 2.54], [12.03, 6.28, 0.88], [4.87, 13.78, 11.44], [3.18, 12.82, 0.88], [7.22, 11.68, 5.78], [9.32, 12.66, 6.33], [13.58, 13.32, 3.5], [12.43, 0.89, 3.52], [8.49, 5.34, 2.99], [5.62, 0.97, 4.0], [12.09, 6.71, 5.02], [2.74, 11.08, 4.84], [4.82, 11.85, 2.27], [1.89, 3.69, 4.49], [1.53, 9.49, 9.42], [4.44, 7.79, 4.21], [7.3, 9.23, 2.91]]}}, "density": {"method": "The volume that VASP's r²SCAN+rVV10 gave after the learned potential's quench.", "known_error": "It was about 4% under the measured density in 32 chalcogenide glasses and films.", "g_per_cm3": 4.42}, "thermal_conductivity": {"method": "Calculated by the harmonic theory of Allen and Feldman, in r²SCAN+rVV10 without spin, by our plane-wave PAW DFT code. That relaxed the cell's atoms again at its volume, to 0.003 eV/Å, and found its force constants by perturbation theory, at 420 eV and Γ. They were interpolated to 4×4×4 wavevectors. The long-ranged forces of the Born charges are left out in this cell, where the filled and empty levels at that k-point, which may be a defect's, lie within 0.5 eV, and the levels there are smeared by 0.05 eV. A mode's diffusivity sums its couplings to the others by the heat flux, and we gave that sum's delta function a Gaussian's standard deviation of 0.35 meV, which is four spacings of the lower half of the modes. The modes have Bose–Einstein statistics, and the structure is frozen at every temperature. Anharmonicity, the long free paths of sound waves, any electrons' heat and a film's interfaces are left out.", "known_error": "It usually reads low, and it failed its check on changes. For about 35 chalcogenide glasses and films at room temperature, it gave a median of about 0.75 of the measured value, and 0.6 to 1.15 for eight in ten. Most bulk selenides read about 0.7, as did Ge₂Sb₂Te₅, the best-measured film, while one laboratory's films and two Te-rich glasses mostly read high. It followed the changes among bulk Ge–Ga–Se glasses, but among like tellurides it did worse than assuming none. Other temperatures are unchecked, and many such glasses soften or crystallise below 600 K.", "at_300_k_w_per_m_k": 0.141, "along_x_y_and_z_at_300_k_w_per_m_k": [0.134, 0.15, 0.139], "by_temperature_w_per_m_k": {"100 K": 0.129, "150 K": 0.136, "200 K": 0.139, "250 K": 0.14, "300 K": 0.141, "400 K": 0.142, "500 K": 0.142, "600 K": 0.142}}, "run_times": ["r²SCAN+rVV10 relaxation, perturbation theory and Allen–Feldman sums in our DFT code (104 atoms): 4,053 s on 16 vCPUs (AMD EPYC)."]}